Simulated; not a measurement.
{"formula": "K3Mg2Br7", "space_group": "Cmmm", "property": "band gap", "method": {"name": "HSE06, without phonons or spin–orbit coupling, but for the values that name the coupling", "program": "dft"}, "notes": ["HSE06's band edges were sought on its k-mesh, at points where the ground state's bands lie at or near their edges, and where its own levels pointed to a narrower gap. So a place that symmetry doesn't fix is usually taken from those bands, and is only rough.", "Coordinates of k are in the reciprocal axes of the conventional cell."], "caution": "The crystal's structure or ground state is in some doubt; see the notes after the results.", "values": {"band_gap_eV": 4.49, "gap_type": "indirect", "valence_top_at": "near k = (0.42, 0, 0.36)", "conduction_bottom_at": "Γ", "least_direct_gap_eV": 4.75, "least_direct_gap_at": "Γ", "band_gap_with_spin_orbit_eV": 4.43}, "structure": {"cell": {"a": 5.323, "b": 26.517, "c": 5.165}, "sites": [["K", "2a", 0, 0, 0], ["K", "4i", 0, 0.1816, 0], ["Mg", "4j", 0, 0.3977, 0.5], ["Br", "2c", 0.5, 0, 0.5], ["Br", "4i", 0, 0.4025, 0], ["Br", "4j", 0, 0.0964, 0.5], ["Br", "4j", 0, 0.3002, 0.5]], "relaxed_in": "r²SCAN+rVV10", "starting_structure": "a calculated one from the Alexandria database"}, "ground_state": {"method": "r²SCAN+rVV10", "program": "dft", "energy_above_hull_meV_per_atom": 68, "band_gap_eV": 4.06, "magnetic_order": "none"}, "notes_on_the_results": {"notes": ["The gap with spin–orbit coupling is HSE06's, less the 0.06 eV that the coupling takes from the gap in r²SCAN on this structure.", "The remaining notes are on the crystal's structure and ground state.", "The crystal's strongest bonds, judged by their lengths, formed layers before its relaxation, and now form a three-dimensional network."], "on_the_method": {"known_error": "In our tests on ten ionic halides to which it gave 4 to 6 eV, HSE06 was 1.1 to 2.6 eV narrower than the measured band gap."}}, "run_times": {"this_property": ["HSE06 single point with band energies (12 atoms, 20 k-points, bands at 5 k-points): 9 s on 16 vCPUs (AMD EPYC).", "r²SCAN single point, 2 runs (12 atoms): 12 s (100 k-points) and 13 s (36 k-points) on 4 vCPUs (Intel Xeon).", "r²SCAN single point with band energies (12 atoms, 36 k-points, bands at 48 k-points): 3 s on 16 vCPUs (AMD EPYC).", "r²SCAN single point with band energies, 2 runs (12 atoms, 36 k-points): 12 s (bands at 10 k-points) and 13 s (bands at 23 k-points) on 4 vCPUs (Intel Xeon).", "r²SCAN+SOC single point with band energies (12 atoms, 36 k-points, with a search for the band edges over many further k-points): 6 s on 16 vCPUs (AMD EPYC).", "Together these used 8.1 vCPU-minutes.", "Of these, the runs added for a study of the band edges with spin–orbit coupling (methods run: r²SCAN, r²SCAN+SOC) used 5.7 vCPU-minutes.", "A calculation may also rest on runs that weren't added for it."]}}